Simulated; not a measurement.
{"formula": "Mg2CrSbO6", "space_group": "P2_1/m", "property": "magnetocrystalline anisotropy and orbital moments", "method": {"name": "r²SCAN with spin–orbit coupling, in the projected form, by second variation, without the spins' canting", "program": "dft", "known_error": "On insulators with first-row d³ or high-spin d⁵ ions in our tests, it missed the measured anisotropy by up to 0.35 meV per magnetic atom. On eight of those in the DFT code, second variation missed by up to 0.13 meV, which was half of that crystal's measured value, and gave the wrong sign for one with a tiny anisotropy. r²SCAN has no unique form for spins that can tilt. On 60 random magnets with small cells, in the DFT code but with older PAW data and coarser k-meshes, the spin–orbit part in its multicollinear form, which we trust less, differed from the projected form's by a median of 21%, and had the other sign for 6."}, "notes": ["These values belong to the calculated collinear order, which may well not be the real one, and another order would have others.", "The anisotropy is for 0 K, and includes the dipolar energy. We haven't tested the orbital moments against measurements.", "The remaining notes are on the crystal's structure and ground state.", "In our tests on oxides, the gap in r²SCAN with a U missed measured ones by 0.5 eV on average, and was about as often too wide as too narrow.", "r²SCAN+U can choose the wrong magnetic order, or give one to a crystal that really has none."], "caution": "Some of these results are doubtful; see the notes after them.", "structure": {"cell": {"a": 5.098, "b": 7.53, "c": 5.301, "beta": 90.35}, "sites": [["Mg", "2e", 0.0186, 0.25, 0.5722], ["Mg", "2e", 0.5006, 0.25, 0.0398], ["Cr", "2a", 0, 0, 0], ["Sb", "2d", 0.5, 0, 0.5], ["O", "2e", 0.6373, 0.25, 0.4308], ["O", "2e", 0.8746, 0.25, 0.9313], ["O", "4f", 0.1829, 0.0696, 0.3184], ["O", "4f", 0.3226, 0.0695, 0.8105]], "relaxed_in": "r²SCAN+U (U = 1 eV on Cr)", "starting_structure": "a calculated one from the Alexandria database"}, "values": {"anisotropy_constant_MJ_per_m3": 0.049, "anisotropy_energy_meV_per_magnetic_atom": 0.031, "easy_axis": "b", "hard_axis": "[0.49 0 1]", "direction_is_clear_of_the_known_error": false, "spin_magnetisation_T": 0.34, "orbital_moments_μB": {"spins along b": {"Cr": -0.027}, "spins along [1 0 −0.45]": {"Cr": -0.024}}}, "ground_state": {"method": "r²SCAN+U", "program": "dft", "energy_above_hull_meV_per_atom": 92, "magnetic_order": "ferromagnetic", "kind_of_order_is_decided_in_this_method": false}, "notes_on_the_results": {"notes": ["Spin–orbit coupling is added to the collinear state by second variation. In r²SCAN the spin moments within atomic spheres are Cr 2.43 μB. This calculation leaves out the U, so its moments and gap differ from the ground state's. Without spin–orbit coupling, and on a rough k-mesh, the gap is about 2.0 eV.", "The easiest direction comes out as b. Spins along [1 0 −0.45] cost 0.0313 meV per magnetic atom more, and along [0.49 0 1], the hardest, 0.0362. The barrier between the first two is K = 0.049 MJ/m³. K is less than semilocal functionals usually miss by in an insulator, so which direction is easier isn't settled.", "In meV per magnetic atom, the energy along [1 0 −0.45] less that along b is made of +0.0151 from spin–orbit coupling in second variation and +0.0161 from the dipolar fields between the atoms (without a sample's shape). Half the change in each element's spin–orbit energy is Mg +0.0002, Cr +0.0156, Sb +0.0010, O −0.0011. That splits what two elements cause together equally between them, and would add up to the first part if second order were exact.", "Orbital moments are means over a site's atoms, projected on orthogonalised (Löwdin) atomic orbitals, in second variation, and positive where parallel to the atom's spin.", "The anisotropy field 2|K|/M would be 0.360 T and the hardness 0.72, but no field, magnetic hardness or energy product is given as a value, since K's sign isn't settled.", "The dipolar part is summed over the spin density of the run without spin–orbit coupling. It leaves out each atom's field on itself, taking an atom to be all the points that lie nearest to it. With touching spheres as the atoms, it would be +0.0160 meV per magnetic atom, in place of +0.0161.", "In its projected form, r²SCAN sees the spin density only along the direction that is being tested, so a tilt of the spins away from that direction has no exchange field. Symmetry lets the spins cant when they lie along some of these directions. The projected form leaves out the energy of that canting, which can exceed the whole anisotropy, and reverse its sign. Second variation in the multicollinear form, which includes canting but can also give an ion a false anisotropy, above all one of spin ½, would make the whole energy along [1 0 −0.45] less that along b +0.0254 meV per magnetic atom, in place of +0.0313.", "The finest k-mesh has 384 points, with a smearing of 0.05 eV. The directions are compared by their free energies at that smearing. The PAW data and the cutoff, of 594 eV, are the defaults of the DFT code.", "The remaining notes are on the crystal's structure and ground state.", "The magnetic order is undecided, since the lowest states are too close to rank with confidence."]}, "run_times": {"this_property": ["r²SCAN single point (20 atoms, 48 k-points, spin-polarised): 30 s on 4 vCPUs (Intel Xeon).", "NumPy and SciPy, dipolar sum over the spin density: 15 s on 4 vCPUs (Intel Xeon).", "r²SCAN single point with force-theorem magnetic anisotropy, continued from the converged state, 3 runs (20 atoms, 48 k-points, spin-polarised): from 59 s to 3.9 min (384-point k-mesh for the non-self-consistent bands) on 4 vCPUs (Intel Xeon), summing to 8.1 min.", "Together these used 35 vCPU-minutes."]}}